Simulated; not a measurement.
{"title": "Diffusion of Mn through IrSi, by Ir vacancies", "series": ["Guests in IrSi, on the Ir site", "Mn in silicides, on a metal's site"], "method": "Plane-wave PAW DFT in our DFT code, in a neutral periodic cell of the ideal crystal, of fixed size, at 0 K, with no zero-point energy or spin–orbit coupling. The learned potential PET-OMat-S 1.0 proposed starting structures, and gives none of the values. r²SCAN relaxed them with quicker settings: a 2×2×2 k-mesh, a smearing of 0.2 eV, coarser grids, larger cores for a host's late metals, and plane waves that fade out around 390 eV. r²SCAN's energies are single points at those structures, on a 6×6×5 mesh (interpolated from a coarser one) with that cutoff at 570 eV and a search for lower electronic and magnetic states, and are extrapolated from a smearing of 0.1 eV to none. PBEsol, RPBE and optB86b-vdW gave single points on the coarse mesh, with spin only where r²SCAN has moments and with those structures stretched to each one's own lattice, and take r²SCAN's correction for the mesh.", "search": "The potential found 20 forms and tried 127 paths between them. r²SCAN then made 20 relaxations, screened the saddles that could matter by single points, and made 20 climbing-image elastic bands, from bent starts. No saddle's vibrations were calculated. The search allows one vacancy, within 5.1 Å of the guest, and at most one host atom on a wrong site, so it leaves out clusters of vacancies. This is diffusion through the perfect lattice, while in a real film grain boundaries are often much faster.", "definitions": "The migration barrier is the highest saddle of the lowest path found on which the guest can travel without end, over the defect's lowest form. The pair has to travel as a whole, so the vacancy must also get round the guest, or leave it and come back. A binding energy is positive where the two attract. The activation energies are the highest saddle over the lone guest on its site, with and without the cost of making the vacancy, and hold at low temperature while few guests are paired. But where a vacancy costs less than the binding energy, most guests on these sites are paired in equilibrium, so the one with equilibrium vacancies counts from the pair, and equals the migration barrier. Clusters aren't allowed for. A guest that prefers another sort of site has to pay that difference too. A removed host atom goes to a reservoir at either of two limits. Each is where the host meets that pure element (face-centred cubic Ir; diamond-cubic Si) or, if that comes first, where the other element's vacancies cost nothing. Each method has its own limits, which are named as in r²SCAN. These are outer bounds, which ignore antisites, the host's other compounds and any that the guest would form. A relaxation volume is by how much the defect would swell the crystal at a fixed shape (which the bulk modulus also assumes), and directions are on the conventional cell's three axes.", "known_errors": "Against measurements, the main method's activation energies with equilibrium vacancies, taken at a pure element's chemical potential or midway between the two and not at these records' narrower limits, were 51% off on average (2.25 eV, and at worst 101% too high, for Mo in MoSi₂) for 10 cases in TiC, ZrC, NbC, NiAl, MoSi₂, TiSi₂, CoSi₂ and TiN, and 9 were too high. That misses our mark for the values. The other functionals erred alike. The cell's size and the search's limits explain a part. The rest, which wasn't tested, is probably that real samples are off stoichiometry, and diffuse by clusters of defects or along boundaries. So diffusion in a real film may be many decades faster. The barrier wasn't checked apart from the other terms. In tests, a final mesh 1.6 times as dense moved 9 barriers by 0.01 eV on average (0.4% of their size, and 0.03 eV at most), and 21 vacancies' formation energies by 0.03 eV on average (1.4% of their size, and 0.13 eV at most). Cells of twice the size moved 14 barriers by 0.09 eV on average (3.0% of their size, and 0.39 eV at most), and 12 vacancies' formation energies by 0.07 eV on average (2.3% of their size, and 0.29 eV at most). VASP in our DFT code's place moved 7 barriers by 0.01 eV on average (0.3% of their size, and 0.02 eV at most), and 4 vacancies' formation energies by 0.01 eV on average (0.3% of their size, and 0.02 eV at most). The search can miss a lower path or form. Of 53 routes that a test searched again, twice as hard and with other potentials, 4 ended with a saddle or a resting form over 0.1 eV lower, and 2 with one that much higher, by up to 23% of the barrier. Binding energies are less sure in proportion. The denser mesh moved 7 of them by 0.03 eV on average (9% of their size, and 0.06 eV at most), and the larger cells moved 10 by 0.04 eV (10%, and 0.14 eV at most).", "host": {"name": "IrSi", "structure": "MnP type", "space_group": "Pnma (62)", "r²SCAN lattice constants, Å": [5.54, 3.259, 6.265], "r²SCAN bulk modulus, GPa": 242, "supercell": "96 sites, at least 11.61 Å from their images", "formation energy, eV per atom": {"r²SCAN": -0.73, "PBEsol": -0.73, "RPBE": -0.66, "optB86b-vdW": -0.65}, "r²SCAN mean Bader charges, e": {"Ir": -1.32, "Si": 1.32}, "r²SCAN chemical potentials, in eV from the pure elements'": {"Ir-rich": {"Ir": 0.0, "Si": -1.46}, "Si-rich": {"Ir": -1.46, "Si": 0.0}}}, "values": {"migration barrier, eV": {"r²SCAN": 2.55, "PBEsol": 2.81, "RPBE": 2.43, "optB86b-vdW": 2.59}, "vacancy's formation energy, eV": {"against pure Ir": {"r²SCAN": 1.83, "PBEsol": 1.8, "RPBE": 1.65, "optB86b-vdW": 1.65}, "Ir-rich": {"r²SCAN": 1.83, "PBEsol": 1.8, "RPBE": 1.65, "optB86b-vdW": 1.65}, "Si-rich": {"r²SCAN": 0.37, "PBEsol": 0.34, "RPBE": 0.32, "optB86b-vdW": 0.36}}, "activation energy with equilibrium vacancies, eV": {"Ir-rich": {"r²SCAN": 4.33, "PBEsol": 4.59, "RPBE": 4.06, "optB86b-vdW": 4.23}, "Si-rich": {"r²SCAN": 2.86, "PBEsol": 3.13, "RPBE": 2.74, "optB86b-vdW": 2.93}}, "binding energy of the lowest pair, eV": {"r²SCAN": 0.05, "PBEsol": 0.03, "RPBE": 0.01, "optB86b-vdW": 0.01}, "activation energy at a fixed concentration of vacancies, eV": {"r²SCAN": 2.5, "PBEsol": 2.79, "RPBE": 2.42, "optB86b-vdW": 2.57}, "r²SCAN binding energy of a pair 4.5 Å apart, partly with the quicker settings, eV": 0.0, "the path's highest hop that moves the guest": {"in which": "the guest moves 4.07 Å", "its top over the lowest pair, eV": {"r²SCAN": 2.54, "PBEsol": 2.81, "RPBE": 2.43, "optB86b-vdW": 2.59}}, "directions": "That barrier is for travel along [0 1 0] or any equivalent. A vacancy that goes further than 5.1 Å from the guest wasn't tried, and might open more directions at that barrier.", "migration barrier in all three dimensions (an upper bound), eV": {"r²SCAN": 3.11, "PBEsol": 3.1, "RPBE": 2.75, "optB86b-vdW": 2.75}, "agreement": "r²SCAN, PBEsol, RPBE and optB86b-vdW put the migration barrier from 2.43 to 2.81 eV, a spread of 15% of r²SCAN's value."}, "rates": {"about": "Each is log₁₀ of a rate in s⁻¹, as ν exp(−E/kT) with that functional's energy. ν is 3.9 THz, the frequency in a sine-shaped well of the limiting hop's r²SCAN height, length and mass. That leaves out the entropy and the number of equivalent hops, which can add two or more decades, and an error of 0.1 eV is 0.75 decades at 400 °C.", "one pair's passages over the highest saddle": {"100 °C": {"r²SCAN": -21.9, "PBEsol": -25.4, "RPBE": -20.2, "optB86b-vdW": -22.4}, "400 °C": {"r²SCAN": -6.5, "PBEsol": -8.5, "RPBE": -5.6, "optB86b-vdW": -6.8}, "800 °C": {"r²SCAN": 0.6, "PBEsol": -0.6, "RPBE": 1.2, "optB86b-vdW": 0.4}}}, "the lowest form, in r²SCAN": {"form": "The guest is on a site of Ir, 0.09 Å from its centre. Empty site: Ir (4.3 Å from the guest).", "guest's nearest atoms' distances, Å": {"Si": [2.46, 2.5, 2.51, 2.51, 2.6, 2.6], "Ir": [2.75, 2.77, 2.82, 2.91]}, "guest's Bader charge, e": 0.69, "guest's Bader volume, Å³": 10.6, "guest's moment, μB": 3.29, "relaxation volume, Å³": -3.9, "atoms around the guest (x y z from it, Å)": "Si -1.01 -1.61 1.56; Si 0.95 0.05 2.32; Si -1.09 1.68 1.50; Si -1.86 -0.02 -1.68; Si 1.81 1.67 -0.81; Si 1.81 -1.68 -0.82; Ir 2.68 0.00 0.61; Ir -2.70 0.00 0.63; Ir 0.01 1.46 -2.41; Ir -0.01 -1.59 -2.44; Ir 0.02 -3.22 0.11; Ir -0.04 3.25 0.09"}, "the highest saddle, in r²SCAN": {"on a hop in which": "an atom of Ir moves 2.08 Å", "guest's nearest atoms' distances, Å": {"Si": [2.44, 2.5, 2.57, 2.62, 2.67, 2.86], "Ir": [2.73, 2.85, 2.94, 2.99, 3.06, 3.12]}, "guest's Bader charge, e": 0.84, "guest's Bader volume, Å³": 10.8, "guest's moment, μB": 3.5, "relaxation volume, Å³": 3.7, "atoms around the guest (x y z from it, Å)": "Si -1.10 1.60 1.48; Si -1.39 -1.68 1.21; Si 1.71 -1.66 -0.98; Si -1.90 0.13 -1.80; Si 1.81 1.72 -0.94; Ir 2.70 -0.03 0.38; Ir -2.80 0.20 0.46; Si 1.57 0.35 2.36; Ir -0.09 -1.41 -2.57; Ir -0.41 -0.45 2.92; Ir -0.04 1.66 -2.57; Ir -0.03 3.12 0.06; Ir -0.11 -3.22 -0.05"}, "path": {"about": "Energies here are r²SCAN's with the quicker settings, over form A, which is the lowest with the final ones. These hops can be repeated without end, and each round advances the guest by 1.63 Å along [0 1 0] on average.", "forms": {"A": {"energy, eV": 0.0, "form": "The guest is on a site of Ir, 0.09 Å from its centre. Empty site: Ir (4.3 Å from the guest)."}, "B": {"energy, eV": 0.01, "form": "The guest is on a site of Ir, 0.02 Å from its centre. Empty site: Ir (4.1 Å from the guest)."}, "C": {"energy, eV": 1.84, "form": "The guest is on a site of Ir, 0.05 Å from its centre. Empty or shared sites: Ir (4.0 Å from the guest), Ir (4.0 Å from the guest). An atom of Ir (2.8 Å from the guest) lies off the sites, 2.25 Å from an atom of Si."}}, "hops": [{"from": "B", "to": "C", "in which": "an atom of Ir moves 2.08 Å", "top, eV": 2.59}, {"from": "C", "to": "B", "in which": "an atom of Ir moves 2.08 Å", "top, eV": 2.59}, {"from": "B", "to": "B", "in which": "the guest moves 4.07 Å", "top, eV": 2.57}]}, "run_times": ["r²SCAN relaxation of the perfect supercell, in our DFT code (96 atoms): 40 s on 16 vCPUs (AMD EPYC).", "r²SCAN single points at the full cutoff, on the fine mesh with a search for lower electronic states, and on the coarse mesh, in our DFT code, 10 runs (95 to 96 atoms): 25 to 44 s each on one H100.", "single points in PBEsol, RPBE, optB86b-vdW, in our DFT code, 4 runs (95 to 96 atoms): 10 to 121 s each on one H100.", "relaxations of a reference crystal or molecule in each functional, in our DFT code, 8 runs (1 to 8 atoms): 8 to 145 s each on 8 vCPUs (AMD EPYC, Intel Xeon).", "a search for forms and paths with the learned potential PET-OMat-S 1.0, which only proposes structures (95 atoms): 1,013 s on 8 vCPUs (Intel Xeon).", "a stretch of the search for the lowest path, which is many r²SCAN relaxations and elastic bands, in our DFT code (95 atoms): 1,295 s on one H100.", "a search for single sites' forms with the learned potential PET-OMat-S 1.0, which only proposes structures, 2 runs (95 to 96 atoms): 78 to 237 s each on 4 vCPUs (AMD EPYC, Intel Xeon).", "r²SCAN relaxations of one site, in our DFT code, 2 runs (95 to 96 atoms): 61 to 153 s each on 8 vCPUs (AMD EPYC)."]}